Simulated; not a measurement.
{"formula": "CsFeUSe3", "space_group": "Cmcm", "property": "Bader charges", "method": {"name": "r²SCAN+rVV10, with Bader's analysis of the density", "program": "our DFT code", "known_error": "In our tests on over 100 crystals, our DFT code's and VASP's mean charges of an element differed by 0.01 e in the median, and by about 0.3 e at most, in perchlorates, where our DFT code's match a calculation with all the electrons."}, "notes": ["A Bader charge is not an oxidation state: in a salt it's usually smaller, and in an alloy it also counts how the atoms share the space.", "Our own script averages the atoms' charges, and gives any maximum of the density on a bond between two like atoms of a non-metal or metalloid to those atoms.", "Electrons between the atoms, as in an electride, count as an atom's unless the density has a maximum there.", "The values leave out spin–orbit coupling.", "The remaining notes are on the crystal's structure and ground state.", "A partly filled 5f shell has several states in r²SCAN, and a calculation can end in one that is up to 0.1 eV per atom above the lowest, with another gap and another ranking of the magnetic orders.", "The ground state's moments on uranium are the spins alone, without the orbital moments that spin–orbit coupling brings. The real moments on uranium, and their order, may be quite different, or they may vanish.", "r²SCAN puts the filled 5f levels of uranium too high and the empty ones too low, which can close a gap, and then makes its magnetic order unreliable.", "Without a U, r²SCAN+rVV10 can turn an insulating sulfide or selenide with moments into a metal, as r²SCAN did GaV₄S₈ in our tests, though most such metals had no gap in HSE06 either.", "r²SCAN+rVV10 can give a metal moments that are too large, or that the real one lacks, and can choose the wrong order."], "caution": "The crystal's structure or ground state is in some doubt; see the notes after the results.", "structure": {"cell": {"a": 4.136, "b": 16.021, "c": 10.602}, "sites": [["Cs", "4c", 0, 0.2571, 0.25], ["Fe", "4c", 0, 0.5269, 0.25], ["U", "4a", 0, 0, 0], ["Se", "4c", 0, 0.9368, 0.25], ["Se", "8f", 0, 0.3831, 0.5629]], "relaxed_in": "r²SCAN+rVV10", "starting_structure": "a calculated one from the Alexandria database"}, "values": {"mean_charges_e": {"Cs": 0.8, "Fe": 0.69, "U": 1.84, "Se": -1.11}, "mean_basin_volumes_Å3": {"Cs": 37.1, "Fe": 14.3, "U": 20.7, "Se": 34.5}}, "ground_state": {"method": "r²SCAN+rVV10", "program": "our DFT code", "energy_above_hull_meV_per_atom": 0, "magnetic_order": "ferrimagnetic", "kind_of_order_is_decided_in_this_method": false}, "notes_on_the_results": {"notes": ["The remaining notes are on the crystal's structure and ground state.", "The magnetic order is undecided, since the lowest states are too close to rank with confidence."]}, "run_times": {"this_property": ["Our DFT code, r²SCAN+rVV10 single point with Bader charges (12 atoms, 288 k-points, spin-polarised): 2.2 min on 16 vCPUs (Intel Xeon)."]}}